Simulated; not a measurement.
{"formula": "AuRh2Te4", "space_group": "C2/m", "property": "electric field gradients and quadrupole couplings", "method": {"name": "r²SCAN", "program": "dft", "known_error": "These runs use's own PAW data, which differ from the ground state's."}, "notes": ["The gradients are for atoms at rest. Vzz is the tensor's principal value of largest size. A coupling is the size of eQVzz/h, for the isotope's tabulated quadrupole moment Q (Stone, IAEA, INDC(NDS)-0833, 2021). A site's number counts its element's sites in the structure's order.", "Spin–orbit coupling is left out, which can move the gradients at and beside Au and Te. In our tests it moved some heavy elements' by next to nothing, and Bi's in Bi₂Se₃ by over half."], "caution": "Some of these results are doubtful; see the notes after them.", "values": {"sites": {"Au": {"Vzz_1e21_V_per_m2": -14.8, "asymmetry": 0.04, "Vzz_axis": "towards a neighbouring Rh", "isotope": "197Au", "quadrupole_coupling_size_MHz": 196, "highest_NQR_line_MHz": 97.8}, "Rh": {"Vzz_1e21_V_per_m2": 2.01, "asymmetry": 0.98}, "Te1": {"Vzz_1e21_V_per_m2": 20.4, "asymmetry": 0.4}, "Te2": {"Vzz_1e21_V_per_m2": -13.2, "asymmetry": 0.21}}}, "structure": {"cell": {"a": 13.443, "b": 4.168, "c": 7.013, "beta": 119.94}, "sites": [["Au", "2a", 0, 0, 0], ["Rh", "4i", 0.2472, 0, 0.2394], ["Te", "4i", 0.1407, 0, 0.7963], ["Te", "4i", 0.36, 0, 0.6838]], "relaxed_in": "r²SCAN", "starting_structure": "a calculated one from the Alexandria database"}, "ground_state": {"method": "r²SCAN", "program": "dft", "energy_above_hull_meV_per_atom": 110, "magnetic_order": "none"}, "notes_on_the_results": {"notes": ["By Löwdin's projections in the DFT code, Au's d orbitals hold 9.71 electrons, and dxy + dx²−y² − (dxz + dyz)/2 − dz² is −0.01, with z along the axis of Vzz. These counts move charge from anions to cations, so they compare only between sites with like neighbours, and to about 0.03 electron. A positive imbalance makes Vzz more positive, but uneven p orbitals, which aren't counted, often outweigh it.", "The gradient at Au is less sure than the known error says. Those of linear gold(I) were 11 to 38% too small, and those of square-planar gold(III) up to 1.9 mm/s off, most of all where the measured one is near zero.", "At Rh, Te1 and Te2, a coarser mesh of k-points may change the gradient by up to a quarter, or by 0.04 × 10²¹ V/m² where it is small.", "Where the asymmetry is near 1, Vzz's sign and axis say little."]}, "run_times": {"this_property": ["r²SCAN single point with electric field gradients (7 atoms, 2,400 k-points): 36 s on 16 vCPUs (Intel Xeon).", "r²SCAN single point with electric field gradients on a coarser k-mesh as a check (7 atoms, 1,125 k-points): 2.2 min on 4 vCPUs (Intel Xeon).", "r²SCAN single point (7 atoms, 560 k-points): 10 s on 16 vCPUs (AMD EPYC).", "Together these used 21 vCPU-minutes."]}}